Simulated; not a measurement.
{"reaction": "[Ag(NH2)]2 → 2 Ag(NH2)", "what": "Splitting the dimer of amidosilver, in the gas", "ligands": {"NH2": "amido"}, "about": "Each species is calculated as one uncharged molecule in vacuum, in its lowest form found, whatever its form in a real solid, liquid or vapour. Molecules are chosen to fill series, and some have never been made.", "series": ["Splitting the dimer of M(NH2), in the gas", "Splitting the dimer of AgZ, in the gas"], "method": {"program": "Our DFT code, in Gaussian basis sets, with all electrons and scalar relativity (X2C).", "structures": "Shapes, conformers and spins were searched with the learned potential OrbMol-v2. The lowest few of each spin were then relaxed in PBE0-D3(BJ), which also gave the harmonic vibrations. That used x2c-TZVPPall on C and H, and the energies' basis on other atoms.", "energies": "Single points on those structures, each with a search for lower electronic states, in x2c-TZVPPall (quadruple zeta from K on) with added diffuse functions, and with no counterpoise correction. Open shells are unrestricted, and so is a singlet where that lowers it. Each species has the spin that is lowest in ωB97M-V, which is the main method. ωB97M(2) is a double hybrid. Its second-order term can fail badly for a partly filled d shell, above all in the first row.", "CCSD(T)": "On restricted Hartree–Fock orbitals, in x2c-TZVPPall, plus MP2's change on going to x2c-QZVPPall with added diffuse functions. Hf to Hg instead have cc-pwCVTZ-PP and cc-pwCVQZ-PP, with core potentials. The valence is correlated, with any shells just under it, and the rest is frozen. It isn't extrapolated to a complete basis.", "ωB97M-V in PySCF": "A repeat in a second code, PySCF, on the same structures, in def2-TZVPPD, which has core potentials beyond Kr and otherwise no relativity.", "thermal_terms": "An ideal gas at 1 bar, of rigid rotors with PBE0-D3(BJ)'s unscaled harmonic vibrations. The entropy of modes under about 100 cm⁻¹ is damped by Grimme's formula. Only one conformer counts, so entropies and free energies of floppy molecules are rough. All the methods share these terms, and the spin–orbit shift.", "charges_and_bond_orders": "Intrinsic charges and spin populations come from our DFT code's own form of intrinsic atomic orbitals, and bond orders are Wiberg–Mayer indices in similar orbitals.", "spin_orbit_coupling": "Its shift is that of self-consistent two-component PBE0, in a triple-zeta basis with spin–orbit core potentials on heavy atoms. A light degenerate radical has its first-order lowering instead, and a free F, Cl or Br atom has its hydride's shift plus that lowering (an atom's from our DFT code's built-in PBE atom)."}, "check_against_measurements": "This reaction counts as unchecked, as the check had too few cases like it. On 20 measured enthalpies of splitting dimers (halides of Li, Na, K, Al, Ga, In, Sn and Fe, and Al2Me6), ωB97M-V is off by a mean of 5 kJ/mol (3.1%), and passes the marks that were set beforehand.", "check_of_the_search": "Of 139 random reactions that were searched again, with 2.5 times the effort and other random starts, 0 of 263 species and 2 of 32 saddles came out over 4 kJ/mol lower. The largest fall in a barrier was 41 kJ/mol (13%). The reaction enthalpies moved by a mean of 0.1 kJ/mol (0.04%). That leaves out 1 whose repeat hadn't ended.", "products_less_reactants": {"enthalpy_at_298_K_kJ_per_mol": {"ωB97M-V": 197.7, "PBE0-D3(BJ)": 180.2, "r²SCAN-D4": 179.6, "ωB97M(2)": 200.2, "CCSD(T)": 189.8, "ωB97M-V in PySCF": 197.8}, "agreement": "The 6 values agree on its sign. They span 21 kJ/mol, or 10% of ωB97M-V's.", "its_parts_kJ_per_mol": {"ωB97M-V electronic energy": 203.4, "spin–orbit shift": 0.6, "PBE0-D3(BJ) zero-point energy": -7.7, "heating to 298 K": 1.3}, "PBE0-D3(BJ)_entropy_at_298_K_J_per_mol_K": 172, "ωB97M-V_Gibbs_energy_at_1_bar_kJ_per_mol": {"298 K": 146, "500 K": 112, "700 K": 78}, "D3(BJ)_dispersion's_part_of_PBE0's_value_kJ_per_mol": 10.5}, "ceilings_on_the_rate": {"method": "A rough ceiling, as no path was searched: the equilibrium constant, times the rate at which the two products would rejoin if every collision of hard spheres 5 Å across did so, and at most kT/h. A barrier to rejoining, a change of spin or the need to line up makes the real rate lower, perhaps by powers of ten. It's the forward rate alone, in the high-pressure limit, so a small molecule at a reactor's pressure can be far slower, and a surface far faster. The rates aren't checked against measurements, and an error of 10 kJ/mol changes one 8-fold at 300 °C. The methods share their entropies, whose error can be tenfold too, and isn't in the spread.", "200 °C": {"log10_of_the_rate_per_s": {"ωB97M-V": -3.4, "PBE0-D3(BJ)": -1.5, "r²SCAN-D4": -1.4, "ωB97M(2)": -3.7, "CCSD(T)": -2.6}, "spread_across_methods_in_powers_of_ten": 2.3, "in_ωB97M-V": {"set_by": "the products' parting", "ΔH_kJ_per_mol": 195, "log10_of_the_prefactor_of_exp(−ΔH/RT)_per_s": 18.1}}, "300 °C": {"log10_of_the_rate_per_s": {"ωB97M-V": 0.3, "PBE0-D3(BJ)": 1.9, "r²SCAN-D4": 1.9, "ωB97M(2)": 0.1, "CCSD(T)": 1.0}, "spread_across_methods_in_powers_of_ten": 1.9, "in_ωB97M-V": {"set_by": "the products' parting", "ΔH_kJ_per_mol": 193, "log10_of_the_prefactor_of_exp(−ΔH/RT)_per_s": 17.9}}, "400 °C": {"log10_of_the_rate_per_s": {"ωB97M-V": 2.9, "PBE0-D3(BJ)": 4.2, "r²SCAN-D4": 4.3, "ωB97M(2)": 2.7, "CCSD(T)": 3.5}, "spread_across_methods_in_powers_of_ten": 1.6, "in_ωB97M-V": {"set_by": "the products' parting", "ΔH_kJ_per_mol": 191, "log10_of_the_prefactor_of_exp(−ΔH/RT)_per_s": 17.7}}}, "species": [{"species": "[Ag(NH2)]2", "name": "amidosilver dimer", "formula": "H4Ag2N2", "spin": "singlet", "spins_tried": ["singlet", "quintet"], "starts_relaxed": {"by the learned potential": 54, "by DFT, until clearly higher": 5}, "in_PBE0-D3(BJ)": {"bonds_to_the_centre": [{"ligand": "NH2", "count": 2, "binds": "bridging", "distances_Å": {"Ag–N": [2.224, 2.227]}, "sum_of_those_bonds'_orders": 0.82, "ligand's_intrinsic_charge_e": -0.57}], "angles_degrees": {"N–Ag–N": [104]}, "distance_between_the_centres_Å": 2.741, "bond_order_between_the_centres": 0.0, "centre's_charge_e": {"intrinsic": 0.56, "Bader": 0.48}, "dipole_moment_D": 0.0, "highest_filled_level_eV": -6.02, "orbital_gap_eV": 4.32, "zero_point_energy_kJ_per_mol": 133.8, "entropy_at_298_K_J_per_mol_K": 347, "strongest_harmonic_infrared_bands_[cm⁻¹,km/mol]": [[256, 49], [377, 61], [500, 60], [620, 64], [3632, 14]], "atoms_Å": "Ag 0.000 0.000 0.000; N 0.448 0.275 2.161; H 1.275 0.798 2.416; H -0.293 0.610 2.764; Ag 0.640 -1.921 1.848; N 0.193 -2.195 -0.314; H 0.933 -2.532 -0.915; H -0.635 -2.719 -0.567"}}, {"species": "Ag(NH2)", "name": "amidosilver", "formula": "H2AgN", "spin": "singlet", "spins_tried": ["singlet", "triplet"], "starts_relaxed": {"by the learned potential": 22, "by DFT, until clearly higher": 10}, "in_PBE0-D3(BJ)": {"bonds_to_the_centre": [{"ligand": "NH2", "count": 1, "distances_Å": {"Ag–N": 2.05}, "bond_order": 0.86, "relaxed_force_constant_N_per_m": 182, "ligand's_intrinsic_charge_e": -0.46}], "centre's_charge_e": {"intrinsic": 0.46, "Bader": 0.39}, "dipole_moment_D": 3.28, "highest_filled_level_eV": -6.16, "orbital_gap_eV": 3.82, "zero_point_energy_kJ_per_mol": 63.1, "entropy_at_298_K_J_per_mol_K": 259, "strongest_harmonic_infrared_bands_[cm⁻¹,km/mol]": [[486, 18], [710, 80], [782, 28], [1535, 4], [3469, 15]], "atoms_Å": "Ag 0.000 0.000 0.000; N -0.202 1.213 -1.640; H -0.245 0.591 -2.445; H -1.139 1.608 -1.583"}}], "notes_on_the_results": {"remarks": ["The dimer is bridged by 2 NH2."]}, "run_times": ["search over shapes, conformers and spins, with the learned potential OrbMol-v2, 2 runs (4 to 8 atoms): 20 to 71 s each on 4 vCPUs (AMD EPYC).", "PBE0-D3(BJ) relaxations and vibrations, in our DFT code (8 atoms): 358 s on 8 vCPUs (AMD EPYC).", "single points in four functionals, with PBE0's charges and bond orders, in our DFT code, 2 runs (4 to 8 atoms): 78 to 124 s each on 4 vCPUs (AMD EPYC).", "PBE0-D3(BJ) relaxations and vibrations, in our DFT code (4 atoms): 184 s on 4 vCPUs (AMD EPYC).", "PBE0 single points without and with spin–orbit coupling, in our DFT code, 2 runs (4 to 8 atoms): 8 to 10 s each on 4 vCPUs (AMD EPYC).", "CCSD(T) in a triple-zeta basis, and MP2 in a quadruple-zeta one, in our DFT code (8 atoms): 69 s on 16 vCPUs (AMD EPYC).", "CCSD(T) in a triple-zeta basis, and MP2 in a quadruple-zeta one, in our DFT code (4 atoms): 14 s on 4 vCPUs (AMD EPYC)."]}